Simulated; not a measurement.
{"formula": "Cr3S4", "space_group": "Fd-3m", "property": "magnetic ground state among collinear orders", "method": {"name": "r²SCAN", "program": "dft", "known_error": "On metals of V to Ni other than oxides and halides in our tests, it told rightly whether a magnet has a net moment or is an antiferromagnet in 82 of 96, made strong magnets' net moments 14% too large on average, and gave moments to 13 of 22 that have no magnetic order. Its competing phases and elements may have used any of our builds. Put on one zero, their energies agreed within 0.13 meV per atom in nine of ten, but about one magnetic run in fifty ended in another state."}, "notes": ["The moments are spins alone, and a site's is that within a sphere whose radius is about 0.4 of its atom's shortest bond.", "A label such as Cr1 counts that element's sites, in the structure's order.", "The polarisation is averaged over about 0.1 eV.", "Without a U, r²SCAN can turn an insulating sulfide or selenide with moments into a metal, as r²SCAN did GaV₄S₈ in our tests, though most such metals had no gap in HSE06 either.", "r²SCAN can give a metal moments that are too large, or that the real one lacks, and can choose the wrong order.", "r²SCAN's large moments on Cr made several metals' volumes over 5% too large in our tests."], "caution": "Some of these results are doubtful; see the notes after them.", "structure": {"origin_choice": 2, "cell": {"a": 10.061}, "sites": [["Cr", "8a", 0.125, 0.125, 0.125], ["Cr", "16d", 0.5, 0.5, 0.5], ["S", "32e", 0.2596, 0.2596, 0.2596]], "relaxed_in": "r²SCAN", "starting_structure": "a calculated one from the Open Quantum Materials Database"}, "values": {"magnetic_order": "ferromagnetic", "kind_of_order_is_decided_in_this_method": true, "net_moment_μB_per_formula_unit": 10.0, "magnetisation_T": 0.92, "site_moments_μB": {"Cr1": 3.24, "Cr2": 2.96, "S": -0.13}, "spin_polarisation_at_fermi_level_percent": 100, "whole_band_gap_of_the_insulating_spin_eV": 2.47, "list_of_orders": [{"order": "parallel spins", "energy_meV_per_magnetic_atom": 0}, {"order": "spins opposed in half of the Cr2–Cr2 pairs at 3.56 Å, 1/4 of the Cr1–Cr2 pairs at 4.17 Å and none of the Cr1–Cr1 pairs at 4.36 Å", "energy_meV_per_magnetic_atom": 50}, {"order": "spins opposed in 2/3 of the Cr2–Cr2 pairs at 3.56 Å, half of the Cr1–Cr2 pairs at 4.17 Å and none of the Cr1–Cr1 pairs at 4.36 Å", "energy_meV_per_magnetic_atom": 88}]}, "ground_state": {"method": "r²SCAN", "program": "dft", "energy_above_hull_meV_per_atom": 24}, "notes_on_the_results": {"notes": ["By their coarse meshes of k-points, the list's energies can be several meV off.", "The crystal lies 24 meV per atom above another structure of this formula, one from the Materials Project in space group C2/m.", "This is the lowest state found from eight collinear starts. The list's distances and energies, per Cr, are from rougher runs with fewer k-points, on the structure relaxed from parallel spins. With the two compared states relaxed and with the full k-points, the best other state lies 48 meV per Cr higher. The list leaves out further states, from +107 up.", "The Cr ions lie on a symmetry axis and, by a rough count from the net moment, may have their d level partly filled, and no run started from a Jahn–Teller distortion that alternates from ion to ion. So r²SCAN could have missed a gap that needs such a distortion, or an order of the orbitals or charges.", "It is a half-metal, with its gap in the minority spin."]}}